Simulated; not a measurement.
{"formula": "Ca5Sn2N6", "space_group": "C2/m", "property": "band gap under pressure", "method": {"name": "r²SCAN, from cells of slightly less and more volume with the shape and atoms relaxed, at 0 K", "program": "dft", "known_error": "In our tests of r²SCAN on nine mostly stiff crystals without moments, the gap's dE/d ln V was on average 1.0 eV from the measured one and its dE/dP 7 meV per GPa, though a soft crystal's error per GPa can be many times that."}, "notes": ["The slopes leave out spin–orbit coupling, which can change them.", "The remaining notes are on the crystal's structure and ground state.", "The gap in r²SCAN is typically 20 to 30% too narrow, by our tests."], "caution": "The crystal's structure or ground state is in some doubt; see the notes after the results.", "structure": {"cell": {"a": 6.545, "b": 10.809, "c": 12.191, "beta": 93.76}, "sites": [["Ca", "4g", 0, 0.2343, 0], ["Ca", "4h", 0, 0.2546, 0.5], ["Ca", "4i", 0.0747, 0, 0.7188], ["Ca", "8j", 0.0434, 0.3266, 0.7579], ["Sn", "4i", 0.2938, 0, 0.4392], ["Sn", "4i", 0.3056, 0, 0.9366], ["N", "4i", 0.3784, 0, 0.1056], ["N", "4i", 0.3921, 0, 0.6085], ["N", "8j", 0.1756, 0.1578, 0.3689], ["N", "8j", 0.2113, 0.1627, 0.8634]], "relaxed_in": "r²SCAN", "starting_structure": "a guess, made by putting other elements into another crystal's structure, and relaxing or resizing it with learned potentials"}, "values": {"gap_slope_with_pressure_meV_per_GPa": 23.9, "gap_slope_with_log_volume_eV": -1.92, "least_direct_gap_slope_with_log_volume_eV": -1.92, "hydrostatic_bulk_modulus_GPa": 80.4}, "ground_state": {"method": "r²SCAN", "program": "dft", "energy_above_hull_meV_per_atom": 98, "band_gap_eV": 1.75, "band_gap_with_spin_orbit_eV": 1.75, "magnetic_order": "none"}, "notes_on_the_results": {"notes": ["With 2% less and more volume (steps of 0.02 in ln V), and the shape and atoms relaxed, the pressure changes by +1.68 and −1.54 GPa, which is a bulk modulus of 80.4 GPa. Each 1% of volume changes a by 0.38%, b by 0.32% and c by 0.31%, and the angles too.", "The r²SCAN gap changes by +38 meV when squeezed and by −39 meV when stretched, so dE/d ln V is −1.92 eV and dE/dP is 23.9 meV per GPa.", "The gap stays direct, so the least direct gap has nearly the same slope.", "The remaining notes are on the crystal's structure and ground state.", "Learned potentials relaxed some other structures of this formula and put them higher, and DFT didn't calculate them, so one may still be lower."]}, "run_times": {"this_property": ["r²SCAN relaxation in a fixed cell, 7 runs (26 atoms, 108 k-points): from 26 s (3 steps) to 72 s (5 steps) on 16 vCPUs (Intel Xeon), summing to 5.8 min.", "r²SCAN single point with band energies, 3 runs (26 atoms, 24 k-points): from 13 s (bands at 30 k-points) to 24 s (bands at 32 k-points) on 16 vCPUs (Intel Xeon), summing to 58 s.", "Together these used 1.8 vCPU-hours."]}}